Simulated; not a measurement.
{"formula": "Zr2Mn7", "space_group": "Cm", "property": "relaxed structure and formation energy", "method": {"name": "r²SCAN", "program": "dft", "known_error": "On magnetic metals in our tests, it missed measured formation enthalpies by 0.08 eV per atom and volumes by 2% on average. Its competing phases and elements may have used any of our builds. Put on one zero, their energies agreed within 0.13 meV per atom in nine of ten, but about one magnetic run in fifty ended in another state."}, "notes": ["A learned potential took the relaxation's first steps, and DFT finished it. No distortion of lower symmetry was looked for, except any that an order of spins or orbitals brings, so the crystal may be unstable against one.", "The hull is built from a list of measured and predicted phases of these elements, in the same method. Most of those were relaxed by a learned potential and then loosely by DFT, which in a few left the potential's cell as it was.", "In our tests the cohesive energies of 22 transition metals missed by 0.4 eV per atom on average, and a compound carries its elements' errors in proportion.", "The states at the Fermi level are averaged over about 0.1 eV.", "A label such as Zr1 counts that element's sites, in the structure's order.", "The formation energy is relative to ω-Zr (lower in r²SCAN than its usual form) and antiferromagnetic δ-Mn (lower in r²SCAN than its usual form).", "A non-collinear magnetic order, of which none was calculated, may be lower.", "r²SCAN can give a metal moments that are too large, or that the real one lacks, and can choose the wrong order.", "r²SCAN's large moments on Mn made several metals' volumes over 5% too large in our tests."], "caution": "Some of these results are doubtful; see the notes after them.", "structure": {"cell": {"a": 8.774, "b": 5.239, "c": 12.962, "beta": 102.47}, "sites": [["Zr", "2a", 0, 0, 0], ["Zr", "2a", 0.0699, 0, 0.2912], ["Zr", "2a", 0.1745, 0, 0.6214], ["Zr", "2a", 0.2993, 0, 0.9081], ["Mn", "2a", 0.4078, 0, 0.2897], ["Mn", "2a", 0.5145, 0, 0.6216], ["Mn", "2a", 0.5507, 0, 0.1237], ["Mn", "2a", 0.6486, 0, 0.9555], ["Mn", "2a", 0.6586, 0, 0.4549], ["Mn", "2a", 0.7408, 0, 0.2891], ["Mn", "2a", 0.7574, 0, 0.7876], ["Mn", "2a", 0.8454, 0, 0.6211], ["Mn", "4b", 0.0067, 0.2476, 0.7872], ["Mn", "4b", 0.3068, 0.2515, 0.1235], ["Mn", "4b", 0.414, 0.2556, 0.4556]], "relaxed_in": "r²SCAN", "before_relaxation": {"source": "a calculated one from the Alexandria database", "space_group": "R-3m", "cell": {"a": 4.938, "c": 35.353}, "sites": [["Zr", "6c", 0, 0, 0.35], ["Zr", "6c", 0, 0, 0.448], ["Mn", "3a", 0, 0, 0], ["Mn", "6c", 0, 0, 0.1111], ["Mn", "6c", 0, 0, 0.2215], ["Mn", "9d", 0.5, 0, 0.5], ["Mn", "18h", 0.1645, 0.8355, 0.7224]]}}, "values": {"formation_energy_eV_per_atom": -0.045, "energy_above_hull_meV_per_atom": 69, "cohesive_energy_eV_per_atom": 3.82, "band_gap_eV": 0.0, "states_at_fermi_level_per_eV_per_atom": 0.58, "unenhanced_sommerfeld_coefficient_mJ_per_K2_per_mol_of_atoms": 1.37, "density_g_per_cm3": 6.47, "volume_Å3_per_atom": 16.16, "magnetic_order": "ferrimagnetic", "kind_of_order_is_decided_in_this_method": false, "net_moment_μB_per_formula_unit": 5.42, "dimensions_of_bonding": 3, "is_polar": true, "nearest_neighbours_Å": {"Mn–Mn": 2.41, "Zr–Mn": 2.88}, "neighbours": {"Zr1 and Zr4": "12 Mn at 2.88 to 3.16 Å and 4 Zr (3 at 3.11 to 3.24 and 1 at 3.64 to 3.69 Å)", "Zr2 and Zr3": "18 Mn at 2.88 to 3.57 Å and 1 Zr at 3.64 to 3.69 Å", "Mn1, Mn2, Mn6 and Mn8": "9 Mn at 2.41 to 3.01 Å and 3 Zr at 2.88 to 3.02 Å", "Mn3 and Mn7": "7 Mn at 2.42 to 2.71 Å and 5 Zr at 3.03 to 3.38 Å [icosahedron]", "Mn4": "6 Mn at 2.51 to 2.66 Å and 6 Zr at 2.99 to 3.06 Å [icosahedron]", "Mn5": "8 Mn at 2.41 to 2.73 Å and 4 Zr (2 at 3.35 and 2 at 3.38 Å) [distorted icosahedron]", "Mn9": "7 Mn at 2.53 to 2.65 Å and 5 Zr at 2.96 to 3.49 Å [icosahedron]", "Mn10": "7 Mn at 2.51 to 2.68 Å and 4 Zr at 2.88 to 3.11 Å", "Mn11": "8 Mn at 2.52 to 2.68 Å and 4 Zr (2 at 3.05 to 3.06 and 2 at 3.56 to 3.57 Å) [distorted icosahedron]"}, "lowest_mixture_of_other_formulas": [{"formula": "ZrMn2", "space_group": "P6_3/mmc", "share_of_atoms": 0.667, "formation_energy_eV_per_atom": -0.171, "structure_is_from": "the Materials Project"}, {"formula": "Mn", "share_of_atoms": 0.333}], "energy_above_that_mixture_meV_per_atom": 69}, "notes_on_the_results": {"notes": ["The crystal's relaxation began in space group R-3m with 18 atoms in the primitive cell, and didn't keep that symmetry.", "Another structure of this formula, one built by analogy with a form of Zr₂Ni₇, in space group C2/m, lies 39 meV per atom below the crystal. That structure has a formation energy of −0.084 eV per atom and 16.0 Å³ per atom, and is listed with 9 atoms in its primitive cell. On its own mesh of k-points, that structure's gap is zero in r²SCAN.", "The magnetic order is undecided, since the lowest states are too close to rank with confidence."]}, "run_times": {"relaxation_and_ground_state": ["The learned potential PET-OMat, first guess at the structure, which DFT may not use (18 atoms): 10 s on 4 vCPUs (AMD EPYC).", "r²SCAN single point (18 atoms, 49 k-points, spin-polarised): 58 s on 4 vCPUs (Intel Xeon).", "r²SCAN single point, 113 runs (spin-polarised): from 9 s to 2.4 min (both of those: 18 atoms, 200 k-points, light settings) on 16 vCPUs, summing to 97 min.", "r²SCAN relaxation, with its SCF unconverged (18 atoms, 200 k-points, spin-polarised, 1 step): 5.2 min on 16 vCPUs (Intel Xeon).", "r²SCAN relaxation (18 atoms, 200 k-points, spin-polarised, 11 steps): 43 min on 16 vCPUs (Intel Xeon).", "r²SCAN relaxation, 9 runs (spin-polarised): from 27 s (18 atoms, 144 k-points, 5 steps) to 5.9 min (36 atoms, 80 k-points, 8 steps) on 16 vCPUs (Intel Xeon), summing to 23 min.", "r²SCAN single point, 2 runs (18 atoms, spin-polarised, light settings): 35 s (200 k-points) and 9.3 min (242 k-points) on 16 vCPUs (Intel Xeon).", "r²SCAN single point with band energies (18 atoms, 300 k-points, bands at 219 k-points, spin-polarised): 3.5 min on 16 vCPUs (Intel Xeon).", "Together these used 48 vCPU-hours."]}}